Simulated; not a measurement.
{"material": "ScP on GaN(000-1)", "family": "contacts to nitride semiconductors", "design": {"semiconductor": "GaN", "face": "(000-1)", "contact": "ScP"}, "name": "ScP on GaN(000-1)", "semiconductor": "GaN", "semiconductor_face": "(000-1)", "contact": "ScP", "contact_structure": "relaxed from COD 2310238", "contact_space_group": "Fm-3m", "spin": "none, so any magnetic order is left out", "terminating_element": null, "segregated_element": null, "method": "Periodic cells of alternating semiconductor and contact, each with two interfaces and its own orientation of the contact, which takes the strain. The learned potential PET-MAD chose each cell's endings and arrangement. Our DFT code then relaxed all but the semiconductor's middle in r²SCAN (PAW, 480 eV). A barrier joins r²SCAN's Fermi level to the bulk's HSE06 band edges through the electrostatic potential in that middle, with spin–orbit coupling in the valence edge. It is the named face's, and the interface energy is the mean of that face's and the opposite one's. The interface energy is against the bulk semiconductor and the strained contact, whose strain energy is the learned potential's, at the chemical potentials given, which are in the middle of any range that is left free, and against the pure element for any added atoms. That with no reservoir has each cell at the potentials that favour it least, of those that the two crystals allow. A relaxation has settled once its forces are under 0.12 eV/Å and the next step promises under 0.03 eV, or once they are under 0.35 eV/Å and two steps have gained under 0.03 eV.", "check_against_measurements": {"summary": "This method failed its comparison with measurements on such contacts. Against published electron barriers of 13 contacts on GaN and AlN, it was 1.16 eV off (root mean square), though studies of n-type and p-type layers differ by more than that among themselves. Within one study, the difference between two contacts was 1.00 eV off, which is worse than the 0.42 eV of predicting none. AlGaN₂, BN, most compounds and interface energies are unchecked. That comparison came before the search was made to favour stoichiometric faces, and a rerun of most of its cases was still worse than predicting none. The calculated gaps of GaN and AlN are 3.15 and 5.61 eV, against a measured 3.43 (Liu et al., MRS Proceedings) and 6.02 (Physical Review B 82, 075208, 2010). So these values are this method's, and aren't known to be a real contact's.", "properties": {}}, "notes": ["with one cell, the barrier is that of the arrangement found, and another search could give a different one", "on this polar face the barrier is rough, as the potential's slope in the semiconductor's middle is followed in a straight line to the face", "every interface is clean and at 0 K; the search lets the outer 3 to 4 Å of each crystal mix, which for a reactive metal can take up most or all of the contact, as that may be only 11 Å thick", "the search is short and can miss the lowest arrangement, and the barriers have no image lowering or band bending", "the k-mesh is shifted to leave out the zone's centre, so states at a band's very edge aren't sampled; a negative barrier means that the Fermi level lies in the band, and its size is rough", "VASP supplied the band edges' small steps from the k-mesh to the true extrema, and the spin–orbit shift", "in choosing the cells, any more or less N than a stoichiometric face has was priced at whichever end of the semiconductor's range of chemical potentials favours it least", "the search could add or remove outer atoms, so the element that meets the contact needn't be the one that usually ends this face"], "caution": "Some of these results are doubtful; see the notes after them.", "electron_barrier_eV": 0.1, "hole_barrier_eV": 3.05, "hse06_band_gap_eV": 3.15, "interface_energy_J_per_m2": 0.84, "interface_energy_with_no_reservoir_J_per_m2": 2.3, "values_are": "means over the cells", "cells_without_a_result": 0, "barrier_standard_error_eV": 0.27, "barrier_standard_error_is": "from the 0.27 eV by which such a contact's cells usually scatter", "chemical_potentials_against_the_elements_eV": {"Ga": -0.65, "N": -0.65, "Sc": -1.71, "P": -1.71}, "cells": [{"contact_face": "(111)", "contact_strains_percent": [-2.1, -2.1], "area_angstrom2": 35.2, "formula": "Ga32N34P12Sc15", "electron_barrier_eV": 0.1, "hole_barrier_eV": 3.05, "interface_energy_J_per_m2": 0.84, "rough_electron_barrier_at_the_opposite_face_eV": 1.42, "k_mesh": [6, 6, 1], "largest_force_eV_per_angstrom": 0.094, "relaxation_settled": true, "thickest_mixed_layer_angstrom": 0.0, "contact_atoms": 27, "contact_atoms_over_3.6_angstrom_from_the_semiconductors": 15, "structure_from_the_learned_potential": {"lattice_angstrom": [[6.377, 0.0, 0.0], [3.188, 5.523, 0.0], [0.811, 0.567, 36.019]], "species": ["Sc", "Sc", "Sc", "P", "P", "P", "Sc", "Sc", "Sc", "N", "N", "Ga", "N", "Ga", "Ga", "Ga", "N", "N", "N", "Ga", "Ga", "Ga", "Ga", "N", "N", "N", "N", "Ga", "Ga", "Ga", "Ga", "N", "N", "N", "N", "Ga", "Ga", "Ga", "Ga", "N", "N", "N", "N", "Ga", "Ga", "Ga", "Ga", "N", "N", "N", "N", "Ga", "Ga", "Ga", "Ga", "N", "N", "N", "N", "Ga", "Ga", "Ga", "Ga", "N", "N", "N", "N", "Ga", "Ga", "Ga", "Ga", "N", "N", "N", "N", "Sc", "Sc", "Sc", "P", "P", "P", "Sc", "Sc", "Sc", "P", "P", "P", "Sc", "Sc", "Sc", "P", "P", "P"], "cartesian_positions_angstrom": [[7.939, 3.359, -14.24], [4.75, 5.21, -14.148], [4.754, 1.518, -14.151], [6.927, 5.082, -12.61], [6.919, 1.639, -12.597], [3.577, 3.373, -12.584], [2.824, 1.224, -11.067], [5.992, -0.01, -11.024], [5.429, 3.372, -10.982], [4.763, 5.308, -10.001], [4.753, 1.454, -10.07], [1.58, 0.703, -8.256], [1.607, 2.646, -7.665], [4.77, 1.001, -8.214], [3.194, 3.688, -7.98], [6.405, 3.701, -7.868], [9.496, 5.526, -7.491], [3.238, 0.025, -7.467], [4.788, 2.798, -7.435], [-0.019, 0.013, -5.511], [1.604, 2.723, -5.499], [3.204, 0.023, -5.494], [4.781, 2.764, -5.451], [4.785, 0.93, -4.875], [6.399, 3.682, -4.921], [1.589, 0.904, -4.904], [3.172, 3.683, -4.913], [4.783, 0.92, -2.917], [6.377, 3.682, -2.917], [1.594, 0.92, -2.917], [3.188, 3.682, -2.917], [0.0, 0.0, -2.277], [1.594, 2.761, -2.277], [3.188, 0.0, -2.277], [4.783, 2.761, -2.277], [0.0, 0.0, -0.32], [1.594, 2.761, -0.32], [3.188, 0.0, -0.32], [4.783, 2.761, -0.32], [4.783, 0.92, 0.32], [6.377, 3.682, 0.32], [1.594, 0.92, 0.32], [3.188, 3.682, 0.32], [4.783, 0.92, 2.277], [6.377, 3.682, 2.277], [1.594, 0.92, 2.277], [3.188, 3.682, 2.277], [0.0, 0.0, 2.917], [1.594, 2.761, 2.917], [3.188, 0.0, 2.917], [4.783, 2.761, 2.917], [0.002, 0.004, 4.859], [1.595, 2.76, 4.857], [3.192, 0.004, 4.858], [4.78, 2.767, 4.858], [4.785, 0.926, 5.514], [6.378, 3.683, 5.508], [1.598, 0.92, 5.521], [3.183, 3.685, 5.517], [6.382, 3.68, 7.433], [4.796, 0.932, 7.445], [3.167, 3.693, 7.45], [1.598, 0.916, 7.455], [4.777, 2.784, 8.095], [6.398, 5.515, 8.109], [0.0, 0.008, 8.119], [7.955, 2.754, 8.126], [4.722, 2.831, 9.996], [6.461, 5.507, 10.015], [0.013, 0.019, 10.048], [7.938, 2.709, 10.053], [3.127, 3.692, 10.707], [1.634, 0.869, 10.74], [4.816, 0.992, 10.763], [6.37, 3.671, 10.914], [5.635, 2.11, 12.481], [2.37, 0.221, 12.625], [2.327, 3.965, 12.628], [4.486, 3.9, 14.006], [1.314, 2.086, 14.03], [4.502, 0.279, 14.069], [0.247, 0.243, 15.652], [3.439, 2.087, 15.654], [6.621, 3.933, 15.668], [2.37, 0.248, 17.172], [5.562, 2.086, 17.168], [2.37, 3.93, 17.17], [4.494, 3.928, 18.743], [4.5, 0.242, 18.744], [1.312, 2.093, 18.742], [3.447, 2.069, 20.29], [6.599, 3.93, 20.292], [0.257, 0.266, 20.29]]}, "structure_relaxed_in_r2scan": {"lattice_angstrom": [[6.377, 0.0, 0.0], [3.188, 5.523, 0.0], [0.942, 0.463, 35.988]], "species": ["Sc", "Sc", "Sc", "P", "P", "P", "Sc", "Sc", "Sc", "N", "N", "Ga", "N", "Ga", "Ga", "Ga", "N", "N", "N", "Ga", "Ga", "Ga", "Ga", "N", "N", "N", "N", "Ga", "Ga", "Ga", "Ga", "N", "N", "N", "N", "Ga", "Ga", "Ga", "Ga", "N", "N", "N", "N", "Ga", "Ga", "Ga", "Ga", "N", "N", "N", "N", "Ga", "Ga", "Ga", "Ga", "N", "N", "N", "N", "Ga", "Ga", "Ga", "Ga", "N", "N", "N", "N", "Ga", "Ga", "Ga", "Ga", "N", "N", "N", "N", "Sc", "Sc", "Sc", "P", "P", "P", "Sc", "Sc", "Sc", "P", "P", "P", "Sc", "Sc", "Sc", "P", "P", "P"], "cartesian_positions_angstrom": [[7.767, 3.482, -14.158], [4.573, 5.328, -14.102], [4.574, 1.641, -14.102], [6.739, 5.226, -12.59], [6.727, 1.761, -12.586], [3.422, 3.507, -12.556], [2.622, 1.369, -11.01], [5.791, 0.119, -10.967], [5.299, 3.512, -10.874], [4.548, 5.492, -9.995], [4.532, 1.554, -10.032], [1.56, 0.729, -8.192], [1.632, 2.642, -7.525], [4.701, 1.051, -8.171], [3.197, 3.69, -7.856], [6.5, 3.706, -8.276], [9.459, 5.55, -7.452], [3.214, 0.001, -7.46], [4.837, 2.85, -7.425], [-0.031, 0.023, -5.495], [1.596, 2.717, -5.53], [3.201, -0.003, -5.538], [4.816, 2.785, -5.489], [4.771, 0.944, -4.851], [6.413, 3.683, -4.86], [1.59, 0.896, -4.864], [3.181, 3.684, -4.881], [4.783, 0.92, -2.917], [6.377, 3.682, -2.917], [1.594, 0.92, -2.917], [3.188, 3.682, -2.917], [0.0, 0.0, -2.277], [1.594, 2.761, -2.277], [3.188, 0.0, -2.277], [4.783, 2.761, -2.277], [0.0, 0.0, -0.32], [1.594, 2.761, -0.32], [3.188, 0.0, -0.32], [4.783, 2.761, -0.32], [4.783, 0.92, 0.32], [6.377, 3.682, 0.32], [1.594, 0.92, 0.32], [3.188, 3.682, 0.32], [4.783, 0.92, 2.277], [6.377, 3.682, 2.277], [1.594, 0.92, 2.277], [3.188, 3.682, 2.277], [0.0, 0.0, 2.917], [1.594, 2.761, 2.917], [3.188, 0.0, 2.917], [4.783, 2.761, 2.917], [0.005, 0.003, 4.866], [1.598, 2.759, 4.863], [3.196, 0.003, 4.864], [4.783, 2.766, 4.864], [4.788, 0.926, 5.51], [6.382, 3.683, 5.503], [1.603, 0.919, 5.515], [3.186, 3.684, 5.512], [6.383, 3.678, 7.445], [4.796, 0.93, 7.457], [3.17, 3.69, 7.461], [1.603, 0.91, 7.466], [4.778, 2.781, 8.084], [6.401, 5.512, 8.1], [0.003, 0.005, 8.101], [7.959, 2.749, 8.109], [4.73, 2.825, 10.014], [6.462, 5.5, 10.036], [0.012, 0.018, 10.062], [7.94, 2.708, 10.067], [3.128, 3.694, 10.697], [1.64, 0.867, 10.714], [4.818, 0.99, 10.737], [6.368, 3.659, 10.86], [5.6, 2.094, 12.546], [2.318, 0.219, 12.659], [2.307, 3.961, 12.654], [4.459, 3.893, 14.016], [1.291, 2.091, 14.047], [4.464, 0.274, 14.059], [0.208, 0.247, 15.672], [3.409, 2.086, 15.679], [6.592, 3.93, 15.682], [2.332, 0.257, 17.164], [5.531, 2.094, 17.177], [2.334, 3.937, 17.173], [4.455, 3.934, 18.763], [4.466, 0.252, 18.761], [1.275, 2.099, 18.76], [3.401, 2.088, 20.288], [6.566, 3.948, 20.286], [0.216, 0.28, 20.288]]}}], "notes_on_the_results": {"notes": ["at electron barriers under 0.29 eV the Fermi level is inside r²SCAN's own conduction band, whose electrons may hold the barrier up", "the search could add or remove atoms at the chemical potentials given, as if from a reservoir, and the interface energy includes what that gained; had the two crystals been their only source, with pure elements left over, the same cells would give 2.30 J/m², or less if those elements reacted in turn"]}, "run_times": ["structure search with the learned potential PET-MAD, 2 runs (93 to 125 atoms): 500 to 748 s each on 16 vCPUs (AMD EPYC).", "r²SCAN relaxation in our DFT code (93 atoms): 95 s on 16 vCPUs (AMD EPYC).", "r²SCAN single point in our DFT code (93 atoms): 422 s on 16 vCPUs (AMD EPYC)."]}